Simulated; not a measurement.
{"formula": "Li8Mn2Pa2O11", "space_group": "P1", "property": "refractive index and optical absorption", "method": {"name": "r²SCAN+U by independent particles, moved to HSE06's gap, without excitons, local fields, phonons or spin–orbit coupling", "program": "dft", "known_error": "We have no test on magnets, and in our tests on 54 other crystals with direct gaps over 1.2 eV, it missed the refractive index measured below the gap by 3% on average."}, "notes": ["In a magnet one shift for all transitions is crude, and those within an ion's own shell, which colour many such crystals, are missing. If p, d or f levels of Pa form a band edge, spin–orbit coupling mixes them, which can brighten a weak or forbidden transition, though not one that parity forbids, and can shrink the spread between polarisations. r²SCAN+U misplaces the f levels of Pa, so the transitions from or to them are unreliable.", "The onsets share the error of HSE06's gap. In our tests on eight chalcogenides of divalent manganese, HSE06 missed the measured gap by 0.3 eV on average, and was about 1 eV too narrow in the one oxide.", "Coordinates of k are in the reciprocal axes of the conventional cell.", "The remaining notes are on the crystal's structure and ground state.", "Few compounds of Pa have been made, so a missing competing phase is likelier than usual.", "In our tests on oxides of divalent Mn or Ni, the gap in r²SCAN with a U was mostly too narrow, by up to 1.8 eV.", "r²SCAN+U can choose the wrong magnetic order, or give one to a crystal that really has none."], "values": {"refractive_index_at_long_wavelengths": 1.92, "electronic_permittivity": 3.69, "refractive_index_at_589_nm": 1.97, "refractive_index_at_589_nm_by_polarisation": {"at 3° from a": 1.89, "at 35° from c": 1.99, "at 27° from b": 2.02}, "birefringence_at_long_wavelengths": 0.117, "birefringence_at_589_nm": 0.132, "abbe_number": 22, "onset_of_direct_absorption_at_1_per_μm_eV": 2.97, "onset_above_band_gap_eV": 0.22, "onset_of_direct_absorption_at_10_per_μm_eV": 3.92, "direct_absorption_at_589_nm_per_μm": 0, "efficiency_of_an_ideal_solar_cell_0.5_μm_thick_by_direct_absorption_percent": 3.6}, "structure": {"cell": {"a": 5.168, "b": 5.59, "c": 9.254, "alpha": 94.81, "beta": 104.02, "gamma": 97.01}, "sites": [["Li", "1a", 0, 0, 0], ["Li", "1a", -0.0286, 0.4544, 0.5284], ["Li", "1a", 0.4223, 0.6643, 0.4683], ["Li", "1a", 0.4808, 0.8353, 0.046], ["Li", "1a", 0.4813, 0.2487, 0.9118], ["Li", "1a", 0.4943, 0.1492, 0.2744], ["Li", "1a", 0.4879, 0.6653, 0.7848], ["Li", "1a", 0.5166, 0.2915, 0.5939], ["Mn", "1a", -0.0171, 0.4914, 0.8334], ["Mn", "1a", 0.0092, 0.0309, 0.3265], ["Pa", "1a", 0.0055, 0.504, 0.1722], ["Pa", "1a", 0.9715, 0.974, 0.6577], ["O", "1a", 0.0892, 0.7693, 0.4668], ["O", "1a", 0.2059, 0.3531, 0.0284], ["O", "1a", 0.2227, 0.8511, 0.8544], ["O", "1a", 0.2232, 0.3369, 0.698], ["O", "1a", 0.2425, 0.8495, 0.1901], ["O", "1a", 0.2642, 0.3555, 0.3544], ["O", "1a", 0.7089, 0.6242, 0.6374], ["O", "1a", 0.7478, 0.1316, 0.467], ["O", "1a", 0.7337, 0.133, 0.7834], ["O", "1a", 0.7359, 0.6156, 0.9822], ["O", "1a", 0.7551, 0.1463, 0.1417]], "relaxed_in": "r²SCAN+U (U = 1.7 eV on Mn)", "starting_structure": "a calculated one from the Open Quantum Materials Database"}, "ground_state": {"method": "r²SCAN+U", "program": "dft", "energy_above_hull_meV_per_atom": 68, "magnetic_order": "ferrimagnetic"}, "notes_on_the_results": {"notes": ["Every transition is moved up by 1.03 eV, which makes the least direct gap 2.95 eV, as in HSE06. The band gap in HSE06 is 2.75 eV, and without phonons nothing is absorbed between the two.", "The transition across r²SCAN+U's least direct gap, at the zone-boundary point k = (0, 0.5, −0.5), is weak: its Kane energy 2|p|²/m is 0.01 eV, as a mean over polarisations. No transition at that point up to 3.0 eV higher has a mean Kane energy of 1 eV.", "Some polarisation reaches 1 per μm at 2.95 eV, and at 3.21 eV all of them do, a spread of 0.27 eV. The first polarisation lies at 36° from c and the last at 33° from a, 68° apart. In between, the strongest absorption falls back to 0.98 per μm, at 3.16 eV.", "Up to 10 eV, the mean ε₂, smoothed by 0.1 eV, has a peak of 0.93 at 4.1 eV.", "Sunlight (AM1.5G) offers 3.5 mA/cm² above the band gap of 2.75 eV, of which a film 500 nm thick on a mirror, with no reflection at its front, absorbs 1.6 by direct transitions. With only the radiative loss of a perfect absorber with that gap, a film's efficiency would be 3.6%."]}, "run_times": {"this_property": ["HSE06 single point with band energies (23 atoms, 30 k-points, bands at 6 k-points, spin-polarised): 13 min on 16 vCPUs (Intel Xeon).", "r²SCAN+U single point with independent-particle optics, 2 runs (23 atoms, 160 k-points, spin-polarised): 2.9 min (1 k-point for the optics, 66 empty bands) and 8.3 min (94 empty bands, k·p interpolation between the k-points) on 16 vCPUs.", "Together these used 6.4 vCPU-hours."]}}